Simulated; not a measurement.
{"formula": "C2H3O7PU", "space_group": "P2_1/c", "property": "electric field gradients and quadrupole couplings", "method": {"name": "r²SCAN+rVV10", "program": "dft", "known_error": "In our tests on 74 crystals, 83 quadrupole couplings of various elements lay typically 10% from the measured ones, and within 25% four times in five, though small ones can be far off."}, "notes": ["The gradients are for atoms at rest. Vzz is the tensor's principal value of largest size. A coupling is the size of eQVzz/h, for the isotope's tabulated quadrupole moment Q (Stone, IAEA, INDC(NDS)-0833, 2021). A site's number counts its element's sites in the structure's order. The gradients are calculated with harder PAW data than usual, which can change the gradients at elements other than U by about a tenth.", "Spin–orbit coupling is left out, which can move the gradients at and beside U. In our tests it moved some heavy elements' by next to nothing, and Bi's in Bi₂Se₃ by over half.", "Our tests had no ²H. Where water or a CH₃, NH₃ or NH₄ group turns, a measured coupling is an average, and can be far smaller.", "The remaining notes are on the crystal's structure and ground state.", "Where empty 5f levels set the gap, that in r²SCAN+rVV10 can be far narrower than a hybrid functional's, and we haven't tested it against measurement.", "With spin–orbit coupling a gap in r²SCAN+rVV10 is usually too narrow, so it needn't be nearer the real one than the gap without."], "caution": "The crystal's structure or ground state is in some doubt; see the notes after the results.", "values": {"sites": {"U": {"Vzz_1e21_V_per_m2": 92.1, "asymmetry": 0.1, "Vzz_axis": "towards a neighbouring O"}, "H1": {"Vzz_1e21_V_per_m2": 2.59, "asymmetry": 0.01, "isotope": "2H", "quadrupole_coupling_size_MHz": 0.179, "highest_NQR_line_MHz": 0.135}, "H2": {"Vzz_1e21_V_per_m2": 2.55, "asymmetry": 0.04, "isotope": "2H", "quadrupole_coupling_size_MHz": 0.176, "highest_NQR_line_MHz": 0.134}, "H3": {"Vzz_1e21_V_per_m2": 2.27, "asymmetry": 0.16, "isotope": "2H", "quadrupole_coupling_size_MHz": 0.157, "highest_NQR_line_MHz": 0.124}, "C1": {"Vzz_1e21_V_per_m2": 0.99, "asymmetry": 0.8}, "C2": {"Vzz_1e21_V_per_m2": 4.77, "asymmetry": 0.52}, "P": {"Vzz_1e21_V_per_m2": 3.15, "asymmetry": 0.63}, "O1": {"Vzz_1e21_V_per_m2": -0.46, "asymmetry": 0.68, "isotope": "17O", "quadrupole_coupling_size_MHz": 0.286, "highest_NQR_line_MHz": 0.08}, "O2": {"Vzz_1e21_V_per_m2": 8.18, "asymmetry": 0.61, "isotope": "17O", "quadrupole_coupling_size_MHz": 5.06, "highest_NQR_line_MHz": 1.43}, "O3": {"Vzz_1e21_V_per_m2": 7.85, "asymmetry": 0.55, "isotope": "17O", "quadrupole_coupling_size_MHz": 4.86, "highest_NQR_line_MHz": 1.38}, "O4": {"Vzz_1e21_V_per_m2": -0.35, "asymmetry": 0.76, "isotope": "17O", "quadrupole_coupling_size_MHz": 0.217, "highest_NQR_line_MHz": 0.06}, "O5": {"Vzz_1e21_V_per_m2": -13.1, "asymmetry": 0.33, "isotope": "17O", "quadrupole_coupling_size_MHz": 8.08, "highest_NQR_line_MHz": 2.37}, "O6": {"Vzz_1e21_V_per_m2": 12.1, "asymmetry": 0.2, "isotope": "17O", "quadrupole_coupling_size_MHz": 7.5, "highest_NQR_line_MHz": 2.23}, "O7": {"Vzz_1e21_V_per_m2": 8.29, "asymmetry": 0.31, "isotope": "17O", "quadrupole_coupling_size_MHz": 5.13, "highest_NQR_line_MHz": 1.51}}}, "structure": {"cell": {"a": 6.679, "b": 7.118, "c": 13.97, "beta": 103.78}, "sites": [["U", "4e", 0.1452, 0.1681, 0.2375], ["H", "4e", 0.1077, 0.6228, 0.0441], ["H", "4e", 0.3433, 0.4967, 0.0683], ["H", "4e", 0.5007, 0.6293, 0.4422], ["C", "4e", 0.2717, 0.6294, 0.0812], ["C", "4e", 0.3658, 0.7084, 0.539], ["P", "4e", 0.2924, 0.6674, 0.2105], ["O", "4e", 0.0535, 0.2036, 0.1092], ["O", "4e", 0.1552, 0.6651, 0.7247], ["O", "4e", 0.1877, 0.5017, 0.2508], ["O", "4e", 0.2258, 0.1392, 0.3668], ["O", "4e", 0.379, 0.5533, 0.5787], ["O", "4e", 0.4301, 0.7547, 0.9599], ["O", "4e", 0.4846, 0.1957, 0.2362]], "relaxed_in": "r²SCAN+rVV10", "starting_structure": "a measured one from the Crystallography Open Database"}, "ground_state": {"method": "r²SCAN+rVV10", "program": "dft", "energy_above_hull_meV_per_atom": 128, "magnetic_order": "none"}, "notes_on_the_results": {"notes": ["Among the atoms of U, Vzz lies along 2 different directions.", "The remaining notes are on the crystal's structure and ground state.", "The ground state's band edges weren't searched for again with spin–orbit coupling, so its gap with that may be too wide."]}, "run_times": {"this_property": ["r²SCAN+rVV10 single point with electric field gradients (56 atoms, 72 k-points, 800 eV cutoff): 2.1 min on 16 vCPUs (AMD EPYC)."]}}